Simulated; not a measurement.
{"formula": "(NH4)2S2O5", "space_group": "Pnma", "property": "orbital make-up of the electronic states", "method": {"name": "r²SCAN+rVV10, with Löwdin's projections of the states", "program": "our DFT code", "known_error": "In our tests on 61 crystals, our DFT code and VASP agreed within 0.05 eV on a centre and 1 point on a share nine times in ten, but another choice of orbitals often changes a share by 10 to 60% of itself, and typically moves a centre by 0.1 eV, or by 0.3 for an early metal's d and 0.7 for a metal's p."}, "notes": ["Our DFT code projects the states on free atoms' orbitals, made orthogonal by Löwdin's method, and our own script averages over energy, so counts and shares are approximate.", "A shell's centre is the mean energy of the middle 80% of its filled states, over all its element's atoms, and its marks are the means around their 10% and 90% points. Its count includes its share of the bonds, so a formally empty shell has one too.", "Energies are from the valence-band top, and states are counted down to −12 eV. A shell may have gaps between its marks, so its centre is a mean and needn't be a level. Weight in a distant band can pull a mark far out, and the centre too.", "The shares of the highest filled and the lowest empty state are means over any states that are degenerate with them. Those within 0.3 eV can differ, since a flatter band nearby can outweigh that state.", "The rest of the states lies in shells that aren't named, such as most elements' outer s, or in no orbital, as between the atoms.", "The remaining notes are on the crystal's structure and ground state.", "In a crystal of molecules, the gap in r²SCAN+rVV10 was typically 35 to 45% narrower than by G₀W₀ in our tests."], "caution": "Some of these results are doubtful; see the notes after them.", "structure": {"cell": {"a": 7.318, "b": 5.9, "c": 14.353}, "sites": [["N", "4c", 0.1794, 0.25, 0.0044], ["N", "4c", 0.1796, 0.25, 0.3125], ["H", "4c", 0.0927, 0.25, 0.0603], ["H", "4c", 0.2094, 0.25, 0.3829], ["H", "4c", 0.2985, 0.25, 0.2759], ["H", "4c", 0.3103, 0.25, 0.029], ["H", "8d", 0.1549, 0.1091, 0.9647], ["H", "8d", 0.1039, 0.1089, 0.2979], ["S", "4c", 0.1803, 0.25, 0.5915], ["S", "4c", 0.4126, 0.25, 0.6923], ["O", "4c", 0.2746, 0.25, 0.4999], ["O", "8d", -0.009, 0.5389, 0.1601], ["O", "8d", 0.0756, 0.0417, 0.6077]], "relaxed_in": "r²SCAN+rVV10", "starting_structure": "a measured one from the Crystallography Open Database"}, "values": {"filled_shells": {"N 2p": {"electrons_per_atom": 4.2, "centre_eV": -8.46, "lower_mark_eV": -8.9, "upper_mark_eV": -7.0}, "H 1s": {"electrons_per_atom": 0.5, "centre_eV": -8.54, "lower_mark_eV": -9.1, "upper_mark_eV": -7.6}, "S 3p": {"electrons_per_atom": 2.2, "centre_eV": -6.18, "lower_mark_eV": -10.7, "upper_mark_eV": -1.4}, "O 2p": {"electrons_per_atom": 4.9, "centre_eV": -3.73, "lower_mark_eV": -7.5, "upper_mark_eV": -1.5}}, "shares_within_0.3_eV_of_the_valence_band_top_percent": {"O 2p": 61, "S 3p": 23, "H 1s": 1, "N 2p": 1, "the rest": 14}, "shares_within_0.3_eV_of_the_conduction_band_bottom_percent": {"S 3p": 47, "O 2p": 23, "H 1s": 5, "N 2p": 1, "the rest": 25}, "shares_of_the_highest_filled_state_percent": {"O 2p": 63, "S 3p": 22, "N 2p": 1, "H 1s": 1, "the rest": 13}, "shares_of_the_lowest_empty_state_percent": {"S 3p": 46, "O 2p": 22, "H 1s": 6, "N 2p": 1, "the rest": 24}}, "ground_state": {"method": "r²SCAN+rVV10", "program": "our DFT code", "energy_above_hull_meV_per_atom": 77, "magnetic_order": "none"}, "notes_on_the_results": {"notes": ["What a shell has below the lowest energy that is counted, as in the 2s bands of N, O and F, is left out, so its count can be short. That limit may run through a band here, so the marks and centres of S 3p may depend on it.", "The remaining notes are on the crystal's structure and ground state.", "Its volume ends 5% smaller than in the measured structure from which it began. The calculation leaves out thermal and zero-point expansion."]}, "run_times": {"this_property": ["Our DFT code, r²SCAN+rVV10 single point with density of states (68 atoms, 60 k-points, 320-point k-mesh for the density of states): 4.5 min on 16 vCPUs (Intel Xeon)."]}}